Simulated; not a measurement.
{"formula": "RbBO2", "space_group": "R-3c", "property": "relaxed structure and ground state", "method": {"name": "PBE", "program": "dft", "in_general": "The crystal is relaxed with density functional theory in a plane-wave PAW code, using PBE, a GGA functional, with spin. DFT starts from a learned potential's guess (PET-MAD or PET-OMat) where that lies near the starting structure, and from the starting structure too where the guess goes far. A few collinear magnetic orders are tried wherever a moment survives, and the relaxation keeps the starting symmetry unless such an order lowers it. All this is at 0 K, for perfectly ordered crystals, without zero-point energy, spin–orbit coupling, a Hubbard U or long-range dispersion forces."}, "structure": {"cell": {"a": 13.298, "c": 8.046}, "sites": [["Rb", "18e", 0.4403, 0, 0.25], ["B", "18e", 0.1094, 0, 0.25], ["O", "18e", 0.2091, 0, 0.25], ["O", "18e", 0.8952, 0, 0.25]], "relaxed_in": "PBE", "starting_structure": "a measured one from the Crystallography Open Database", "before_relaxation": {"space_group": "R-3c", "cell": {"a": 13.157, "c": 7.743}, "sites": [["Rb", "18e", 0.4382, 0, 0.25], ["B", "18e", 0.1092, 0, 0.25], ["O", "18e", 0.2091, 0, 0.25], ["O", "18e", 0.8954, 0, 0.25]]}}, "values": {"volume_Å3_per_atom": 17.12, "density_g_per_cm3": 3.11, "formation_energy_eV_per_atom": -2.267, "band_gap_eV": 3.91, "least_direct_gap_eV": 3.91, "magnetic_order": "none"}, "measured": ["Measured at an unlisted temperature: a = 13.157 Å and c = 7.743 Å (Schmid and Schnick, Acta Crystallographica C, 2004; COD 2014187). The relaxed volume is 6.2% larger. In the measured cell, the relaxed fractional coordinates put every atom within 0.03 Å of its measured place."], "notes_on_the_results": {"notes": ["Relaxed RbBO₂: space group R-3c, 24 atoms in the primitive cell, 17.12 Å³ per atom, 3.11 g/cm³", "Neighbours: Rb has 7 O at 2.94 to 3.10 Å. B has 3 O (1 at 1.33 and 2 at 1.43 Å). O1 has 1 B at 1.33 Å and 5 Rb (2 at 2.94, 1 at 3.07 and 2 at 3.10 Å). O2 has 2 B at 1.43 Å (124° apart) and 2 Rb at 2.96 Å. The shortest Rb–B distance is 3.28 Å and Rb–Rb 3.64 Å.", "Formation energy: −2.267 eV per atom, from bcc Rb (space group Im-3m), α-rhombohedral B (space group R-3m) and O₂ molecules.", "Magnetism: no moments survive from a start with parallel spins.", "Band gap (PBE): 3.91 eV, direct, at Γ."]}, "run_times": {"this_calculation": ["The learned potential PET-MAD, first guess at the structure, which DFT may not use (24 atoms): 9 s on 4 vCPUs (AMD EPYC).", "PBE single point, 2 runs (24 atoms): 9 s (5×5×5 k-mesh) and 11 s (3×3×3 k-mesh, spin-polarised) on 4 vCPUs (AMD EPYC).", "PBE relaxation (24 atoms, 3×3×3 k-mesh, 7 steps): 9 s on 4 vCPUs (AMD EPYC).", "PBE single point with band energies (24 atoms, 3×3×3 k-mesh, bands at 37 k-points): 6 s on 16 vCPUs (AMD EPYC).", "PBE single point with band energies (24 atoms, 3×3×3 k-mesh, bands at 3 k-points): 5 s on 4 vCPUs (AMD EPYC).", "Together these used 4.5 vCPU-minutes."]}}